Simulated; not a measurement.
{"property": "hyperfine couplings of a paramagnetic defect, as ESR and ENDOR would see them", "host": "α-Al₂O₃", "formula": "Al2O3", "defect": "Hf on a site of Al next to Zn on a site of Al", "symbol": "Hf_Al–Zn_Al", "charge": 1, "spin_S": "1/2", "method": "Every coupling is calculated by DFT, and not measured, in the plane-wave PAW program VASP 6.6.1 (a patched build), with the tensors as in Szász, Hornos, Marsman and Gali (Phys. Rev. B 88, 075202). Each is under its method's name: the screened hybrid HSE06; DD-PBE0, an unscreened hybrid with a share of 1/ε∞ = 0.322 of exact exchange (with ε∞ from r²SCAN in our DFT code); the meta-GGA r²SCAN; or the GGA PBEsol. With less exact exchange a trapped carrier tends to spread further. The cell has 190 sites, on r²SCAN's lattice from our DFT code, with the Γ point alone, a cutoff of 400 eV and the PAW files Al_GW, Hf_sv, O and Zn_GW. The starting structure and the spin came from an earlier search over sites, shapes and spins, in r²SCAN and HSE06 in our DFT code. HSE06 relaxed it at that spin, aiming at forces under 0.05 eV/Å. Each method was then made self-consistent at that one structure and spin, from HSE06's orbitals. The contact term includes VASP's perturbative term for the core's polarisation at O, which VASP finds with a GGA's potential in every method. It leaves out the frozen core's polarisation at Al, Hf and Zn. No quadrupole coupling is given for Hf, as the field gradient there depends too much on the PAW file or on spin–orbit coupling. The calculation is scalar-relativistic, with no spin–orbit coupling, and so has no g shift and no orbital term. It has no vibrations either. Nuclear spins, moments and abundances are from EasySpin's table, after Stone (IAEA INDC(NDS)-0658 and 0650). For Zn the quadrupole moment is from Stone's later table (INDC(NDS)-0833).", "lab_check": "For nuclei other than transition-metal guests' own, the method passed its check against 73 measured couplings of 45 centres: HSE06's median error in a coupling's size was 7%, with 65 within 30%. DD-PBE0's was 7%, r²SCAN's 10% and PBEsol's 19%. HSE06's median error in 16 measured quadrupole couplings' sizes was 8%, and 58 of 71 centres had the point group of their source's model. Signs weren't checked, and many of the measured values were read from abstracts or from others' tables. Another 8 measured centres have no finished calculation.", "known_error": "In tests in HSE06 on a few centres, the largest coupling of the atom with the most spin changed by up to 7% in a cell twice as large (5 centres, in SiC, AlN, Si₃N₄ and HfO₂), by up to 3% with a higher cutoff and finer grids (9 centres), and by under 1% when relaxed further (10). In the first two of those tests, weaker couplings changed by up to 11% and 6%. All of those were at the Γ point. For five more centres in smaller cells of InGaZnO₄, In₂O₃ and ZnO, three of them at a mean-value point, the higher cutoff and finer grids changed none by over 4%. In narrower gaps the spin reaches further, and the errors are larger: for Se⁺ in Si, in PBEsol, 512 sites on a mesh changed the nearest Si's coupling by about 20%, and a weaker one by over a factor of two. Each PAW file was tested on a few small radicals or free ions, against all-electron X2C in PySCF in the same functional, with the coupling's operator by our own code. Each isotope below has VASP's error in a for the worst test with s-like spin, and for the worst with pure p or d spin, whose a comes from polarisation alone, where there was such a test. Those errors are percentages of the all-electron HSE06 value, and a positive one lies on the side away from zero. With p or d spin, much of r²SCAN's and PBEsol's difference from HSE06 in a is this error in the core's treatment, so b and the atoms' spins compare the functionals more fairly. The field gradients weren't tested in that way. Quadrupole couplings of B, Zn, Ga, Ge and In may be somewhat off. Searching 61 defects again, with three times the random moves, found a lower state at 7 of their 183 stable charges (4%).", "definitions": "Couplings are for H = S·A·I, with the state's whole spin S, and include the sign of the isotope's magnetic moment. The isotropic part a is the contact term. The axial part b is half of the dipolar principal value of largest size, so an axial tensor has a + 2b along its axis and a − b across it. At g = 2, 28.0 MHz splits a line by 1 mT. Vzz is the electric field gradient's principal value of largest size, and η is |Vxx − Vyy|/|Vzz|. In the methods other than HSE06, b and Vzz are from the principal values whose axes lie nearest to HSE06's. An atom's spin is the net spin, in electrons, of all the space that is nearer to it than to any other atom, so a vacancy's is shared among its neighbours. The parts by angular momentum are those within its PAW sphere, which misses much of a diffuse orbital and can take in some of a neighbour's. Places are in Å from the defect's middle. They and the axes are in the Cartesian frame of the primitive cell below. A small v is a vacancy.", "notes": ["DD-PBE0 gathers the spin more tightly, and has a force of 0.3 eV/Å at this structure. In a host that screens so weakly HSE06 can still spread a hole too far.", "The a of Zn is rough here, as it leaves out the core's polarisation. VASP's term for that is 16% of it in r²SCAN and 27% of it in PBEsol.", "The quadrupole coupling of Al may be somewhat too small, through its PAW file."], "structure_in_HSE06": {"in_words": "One Hf lies on a 6-fold site of Al, with 6 O at 1.99 to 2.09 Å. One Zn lies on a 6-fold site of Al, with 6 O at 1.91 to 2.19 Å. Those two atoms are 2.85 Å apart.", "atoms_as_element_x_y_z_spin": ["Hf -0.01 -0.02 1.42 0.00", "Zn 0.01 0.02 -1.42 0.11", "O -1.02 1.46 -2.15 0.06", "O 1.78 0.10 -2.15 0.07", "O -0.79 -1.61 -2.14 0.40", "O -1.00 -1.52 2.27 0.00", "O 1.79 -0.12 2.27 0.00", "O -0.81 1.60 2.26 0.00", "O 0.81 -1.37 0.07 0.02", "O -1.58 -0.04 0.06 0.04", "O 0.76 1.36 0.04 0.11"]}, "spin_on_all_atoms_by_element": {"HSE06": {"Al": -0.02, "Hf": 0.0, "O": 0.91, "Zn": 0.1}, "DD-PBE0": {"Al": -0.02, "Hf": 0.0, "O": 0.92, "Zn": 0.1}, "r²SCAN": {"Al": -0.01, "Hf": 0.0, "O": 0.89, "Zn": 0.12}, "PBEsol": {"Al": 0.0, "Hf": 0.0, "O": 0.89, "Zn": 0.12}}, "isotopes": {"⁶⁷Zn": {"I": "5/2", "γ/2π_MHz/T": 2.669, "Q_barn": 0.122, "natural_abundance_percent": 4.1, "tests_on_radicals": {"with s-like spin": {"all_electron_a_in_HSE06_MHz": 577, "VASP's_error_percent": {"HSE06": -2, "r²SCAN": -1, "PBEsol": 0}}, "VASP's_error_in_b_in_HSE06_percent": 3}}, "¹⁷⁷Hf": {"I": "7/2", "γ/2π_MHz/T": 1.728, "Q_barn": 3.37, "natural_abundance_percent": 18.6, "tests_on_radicals": {"with pure d spin": "none", "with s-like spin": {"all_electron_a_in_HSE06_MHz": 511, "VASP's_error_percent": {"HSE06": 10, "r²SCAN": 10, "PBEsol": 12}}, "VASP's_error_in_b_in_HSE06_percent": -7}}, "¹⁷O": {"I": "5/2", "γ/2π_MHz/T": -5.774, "Q_barn": -0.0256, "natural_abundance_percent": 0.038, "tests_on_radicals": {"with s-like spin": {"all_electron_a_in_HSE06_MHz": -275, "VASP's_error_percent": {"HSE06": 3, "r²SCAN": 15, "PBEsol": 6}}, "with pure p spin": {"all_electron_a_in_HSE06_MHz": -58.8, "VASP's_error_percent": {"HSE06": 5, "r²SCAN": 69, "PBEsol": 19}}, "VASP's_error_in_b_in_HSE06_percent": 2}}, "²⁷Al": {"I": "5/2", "γ/2π_MHz/T": 11.103, "Q_barn": 0.1466, "natural_abundance_percent": 100.0, "tests_on_radicals": {"with s-like spin": {"all_electron_a_in_HSE06_MHz": 640, "VASP's_error_percent": {"HSE06": -1, "r²SCAN": -5, "PBEsol": 0}}, "with pure p spin": {"all_electron_a_in_HSE06_MHz": -118, "VASP's_error_percent": {"HSE06": 4, "r²SCAN": 11, "PBEsol": -4}}, "VASP's_error_in_b_in_HSE06_percent": 0}}}, "about_the_shells": "No symmetry was imposed on the runs. The approximate point group has those of the crystal's operations that keep the nearby atoms within 0.07 Å (0.2 Å in a flexible network, if its bonds match), and the main spins and their couplings within 15%, in HSE06 or on a mesh if one was run. Spins and tensors are averaged over it, since the supercell and its k-point often have less symmetry than the defect. Where they split like nuclei by more than that, the group found is too low. A shell is the nuclei of one element that lie about as far from the defect's middle and whose principal values match within about 5% of the largest, by symmetry or by chance. Its values are their mean, and its place, neighbours and axis are those of one of them. Only the defect's own atoms, those with the most spin and the most strongly coupled are given, and none that lies nearly as close to the defect's image in the next cell. The values are for one frozen structure, whose spin can be gathered on fewer atoms than ESR finds. A real centre that hops or tunnels between like distortions shows their average, and one on another of the host's sites may differ.", "approximate_point_group": "C1", "shells": [{"nucleus": "⁶⁷Zn", "count": 1, "role": "the defect's own", "place_Å": "0.01 0.02 -1.42", "from_the_nearest_atom_with_the_most_spin_Å": 1.95, "neighbours": "6 O at 1.91 to 2.19 Å", "spin_on_each_atom": {"HSE06": 0.105, "DD-PBE0": 0.099, "r²SCAN": 0.119, "PBEsol": 0.117}, "spin_in_its_sphere_in_HSE06": {"s": -0.016, "p": -0.005, "d": 0.131}, "isotropic_a_MHz": {"HSE06": -68.4, "DD-PBE0": -76.2, "r²SCAN": -48.2, "PBEsol": -27.5}, "axial_b_MHz": {"HSE06": 15.6, "DD-PBE0": 15.6, "r²SCAN": 15.5, "PBEsol": 13.6}, "principal_values_in_HSE06_MHz": [-88.1, -79.9, -37.2], "axis_of_b_in_HSE06": "0.38 0.77 0.51", "quadrupole_coupling_eQVzz/h_MHz": {"HSE06": 28.9, "DD-PBE0": 29.6, "r²SCAN": 27.8, "PBEsol": 24.2}, "η_in_HSE06": 0.42}, {"nucleus": "¹⁷⁷Hf", "count": 1, "role": "the defect's own", "place_Å": "-0.01 -0.02 1.42", "from_the_nearest_atom_with_the_most_spin_Å": 3.98, "neighbours": "6 O at 1.99 to 2.09 Å", "spin_on_each_atom": {"HSE06": -0.002, "DD-PBE0": -0.002, "r²SCAN": -0.002, "PBEsol": -0.001}, "spin_in_its_sphere_in_HSE06": {"d": -0.002}, "isotropic_a_MHz": {"HSE06": -3.66, "DD-PBE0": -3.27, "r²SCAN": -4.29, "PBEsol": -3.94}, "axial_b_MHz": {"HSE06": 0.12, "DD-PBE0": 0.09, "r²SCAN": 0.22, "PBEsol": 0.31}, "principal_values_in_HSE06_MHz": [-3.87, -3.69, -3.41], "axis_of_b_in_HSE06": "0.52 0.80 0.31"}, {"nucleus": "¹⁷O", "count": 1, "role": "the one with the most spin in HSE06", "place_Å": "-0.79 -1.61 -2.14", "neighbours": "3 Al at 1.88 to 1.99 Å and 1 Zn at 1.95 Å", "spin_on_each_atom": {"HSE06": 0.395, "DD-PBE0": 0.462, "r²SCAN": 0.295, "PBEsol": 0.248}, "spin_in_its_sphere_in_HSE06": {"s": 0.007, "p": 0.344}, "isotropic_a_MHz": {"HSE06": -30.4, "DD-PBE0": -35.5, "r²SCAN": -42.4, "PBEsol": -15.1}, "core's_part_of_a_in_HSE06_MHz": 55.4, "axial_b_MHz": {"HSE06": -65.7, "DD-PBE0": -76.5, "r²SCAN": -49.3, "PBEsol": -40.2}, "principal_values_in_HSE06_MHz": [-162, 35.4, 35.3], "axis_of_b_in_HSE06": "0.39 0.92 -0.02", "quadrupole_coupling_eQVzz/h_MHz": {"HSE06": -8.47, "DD-PBE0": -9.84, "r²SCAN": -6.37, "PBEsol": -5.43}, "η_in_HSE06": 0.34}, {"nucleus": "¹⁷O", "count": 1, "place_Å": "0.76 1.36 0.04", "from_the_nearest_atom_with_the_most_spin_Å": 3.99, "neighbours": "2 Al at 1.86 to 1.88 Å, 1 Hf at 2.09 Å and 1 Zn at 2.12 Å", "spin_on_each_atom": {"HSE06": 0.106, "DD-PBE0": 0.086, "r²SCAN": 0.117, "PBEsol": 0.11}, "spin_in_its_sphere_in_HSE06": {"s": 0.003, "p": 0.093}, "isotropic_a_MHz": {"HSE06": -18.9, "DD-PBE0": -18.5, "r²SCAN": -24.7, "PBEsol": -14.3}, "core's_part_of_a_in_HSE06_MHz": 15.1, "axial_b_MHz": {"HSE06": -18.1, "DD-PBE0": -14.9, "r²SCAN": -19.6, "PBEsol": -17.7}, "principal_values_in_HSE06_MHz": [-55.2, -0.83, -0.81], "axis_of_b_in_HSE06": "0.48 0.42 0.77", "quadrupole_coupling_eQVzz/h_MHz": {"HSE06": 2.93, "DD-PBE0": 2.82, "r²SCAN": 2.86, "PBEsol": 2.81}, "η_in_HSE06": 0.71}, {"nucleus": "¹⁷O", "count": 1, "place_Å": "-0.74 -4.00 -2.10", "from_the_nearest_atom_with_the_most_spin_Å": 2.4, "neighbours": "4 Al at 1.86 to 1.99 Å", "spin_on_each_atom": {"HSE06": 0.087, "DD-PBE0": 0.091, "r²SCAN": 0.079, "PBEsol": 0.074}, "spin_in_its_sphere_in_HSE06": {"s": 0.002, "p": 0.077}, "isotropic_a_MHz": {"HSE06": -12.1, "DD-PBE0": -14.4, "r²SCAN": -13.8, "PBEsol": -6.87}, "core's_part_of_a_in_HSE06_MHz": 12.5, "axial_b_MHz": {"HSE06": -15.1, "DD-PBE0": -16.0, "r²SCAN": -13.3, "PBEsol": -12.0}, "principal_values_in_HSE06_MHz": [-42.3, 3.07, 2.97], "axis_of_b_in_HSE06": "-0.03 0.98 -0.19", "quadrupole_coupling_eQVzz/h_MHz": {"HSE06": 2.74, "DD-PBE0": 2.82, "r²SCAN": 2.51, "PBEsol": 2.42}, "η_in_HSE06": 0.4}, {"nucleus": "¹⁷O", "count": 1, "place_Å": "1.78 0.10 -2.15", "from_the_nearest_atom_with_the_most_spin_Å": 3.09, "neighbours": "3 Al at 1.82 to 1.94 Å and 1 Zn at 1.92 Å", "spin_on_each_atom": {"HSE06": 0.066, "DD-PBE0": 0.063, "r²SCAN": 0.064, "PBEsol": 0.062}, "spin_in_its_sphere_in_HSE06": {"s": 0.001, "p": 0.059}, "isotropic_a_MHz": {"HSE06": -6.39, "DD-PBE0": -7.5, "r²SCAN": -8.3, "PBEsol": -3.45}, "core's_part_of_a_in_HSE06_MHz": 9.6, "axial_b_MHz": {"HSE06": -11.7, "DD-PBE0": -11.4, "r²SCAN": -11.1, "PBEsol": -10.2}, "principal_values_in_HSE06_MHz": [-29.9, 5.36, 5.33], "axis_of_b_in_HSE06": "0.96 0.24 -0.13", "quadrupole_coupling_eQVzz/h_MHz": {"HSE06": 2.73, "DD-PBE0": 2.71, "r²SCAN": 2.59, "PBEsol": 2.54}, "η_in_HSE06": 0.65}, {"nucleus": "¹⁷O", "count": 1, "place_Å": "-1.02 1.46 -2.15", "from_the_nearest_atom_with_the_most_spin_Å": 3.08, "neighbours": "3 Al at 1.84 to 1.94 Å and 1 Zn at 1.91 Å", "spin_on_each_atom": {"HSE06": 0.057, "DD-PBE0": 0.056, "r²SCAN": 0.055, "PBEsol": 0.055}, "spin_in_its_sphere_in_HSE06": {"s": 0.001, "p": 0.051}, "isotropic_a_MHz": {"HSE06": -4.32, "DD-PBE0": -5.31, "r²SCAN": -5.79, "PBEsol": -2.39}, "core's_part_of_a_in_HSE06_MHz": 8.29, "axial_b_MHz": {"HSE06": -10.2, "DD-PBE0": -10.1, "r²SCAN": -9.62, "PBEsol": -9.07}, "principal_values_in_HSE06_MHz": [-24.7, 5.89, 5.84], "axis_of_b_in_HSE06": "-0.43 0.90 -0.01", "quadrupole_coupling_eQVzz/h_MHz": {"HSE06": 2.3, "DD-PBE0": 2.27, "r²SCAN": 2.19, "PBEsol": 2.18}, "η_in_HSE06": 0.73}, {"nucleus": "²⁷Al", "count": 1, "place_Å": "0.01 -2.77 -3.48", "from_the_nearest_atom_with_the_most_spin_Å": 1.95, "neighbours": "6 O at 1.83 to 1.99 Å", "spin_on_each_atom": {"HSE06": -0.004, "DD-PBE0": -0.004, "r²SCAN": -0.002, "PBEsol": -0.001}, "spin_in_its_sphere_in_HSE06": {"s": -0.002, "p": -0.002}, "isotropic_a_MHz": {"HSE06": -13.5, "DD-PBE0": -15.4, "r²SCAN": -9.81, "PBEsol": -7.75}, "axial_b_MHz": {"HSE06": 0.72, "DD-PBE0": 0.8, "r²SCAN": 0.53, "PBEsol": 0.48}, "principal_values_in_HSE06_MHz": [-14.3, -14.1, -12.1], "axis_of_b_in_HSE06": "-0.18 0.84 0.51", "quadrupole_coupling_eQVzz/h_MHz": {"HSE06": 3.04, "DD-PBE0": 3.09, "r²SCAN": 2.92, "PBEsol": 2.94}, "η_in_HSE06": 0.57}], "agreement_between_methods": {"about": "Each is against HSE06. The overlap is 1 − Σ|s − s′|/Σ(|s| + |s′|) over all atoms, and is 1 where their spins are the same. The counts and the mean are over the shells above that have a principal value of 5 MHz or more in HSE06, and the mean is of the changes' sizes, in the principal value whose axis lies nearest to that of HSE06's largest.", "DD-PBE0": {"overlap_of_the_atoms'_spins": 0.93, "shells_with_the_same_sign_of_a": "7 of 7", "same_strongest_shell": true, "mean_change_in_the_largest_principal_value_percent": 9}, "r²SCAN": {"overlap_of_the_atoms'_spins": 0.89, "shells_with_the_same_sign_of_a": "7 of 7", "same_strongest_shell": true, "mean_change_in_the_largest_principal_value_percent": 12}, "PBEsol": {"overlap_of_the_atoms'_spins": 0.84, "shells_with_the_same_sign_of_a": "7 of 7", "same_strongest_shell": true, "mean_change_in_the_largest_principal_value_percent": 29}}, "host_crystal": {"space_group": "R-3c", "primitive_cell_Å": ["-4.7596 0.0000 0.0000", "2.3798 -4.1219 0.0000", "-2.3798 1.3740 4.3321"], "supercell_matrix": [[-2, -3, -1], [0, 2, -1], [3, 0, -1]], "nearest_image_Å": 12.7}, "run_times": ["a rough start in PBEsol or PBEsol+U, an HSE06 relaxation, and the couplings in HSE06 and then in the three other methods, in VASP (190 atoms): 4,008 s on 16 vCPUs (AMD EPYC)."]}